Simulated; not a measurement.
{"formula": "MgRhGe", "space_group": "I4/mmm", "property": "orbital make-up of the electronic states", "method": {"name": "r²SCAN, with Löwdin's projections of the states", "program": "our DFT code", "known_error": "In our tests on 61 crystals, our DFT code and VASP agreed within 0.05 eV on a centre and 1 point on a share nine times in ten, but another choice of orbitals often changes a share by 10 to 60% of itself, and typically moves a centre by 0.1 eV, or by 0.3 for an early metal's d and 0.7 for a metal's p."}, "notes": ["Our DFT code projects the states on free atoms' orbitals, made orthogonal by Löwdin's method, and our own script averages over energy, so counts and shares are approximate.", "A shell's centre is the mean energy of the middle 80% of its filled states, over all its element's atoms, and its marks are the means around their 10% and 90% points. Its count includes its share of the bonds, so a formally empty shell has one too.", "Energies are from the Fermi level, and states are counted down to −12 eV, or −17 for Ge 4s and Ge 4p. A shell may have gaps between its marks, so its centre is a mean and needn't be a level. Weight in a distant band can pull a mark far out, and the centre too.", "Densities of states are of both spins, and are converged to about 5%, except beside narrow peaks and in dips. Those at the Fermi level are averaged over about 0.1 eV, so beside a steep edge they take in its tail.", "The rest of the states lies in shells that aren't named, such as most elements' outer s, or in no orbital, as between the atoms. Most metals' empty p shells aren't projected on, so their neighbours' counts and shares take in part of that weight."], "caution": "The crystal's structure or ground state is in some doubt; see the notes after the results.", "values": {"filled_shells": {"Rh 4d": {"electrons_per_atom": 8.5, "centre_eV": -2.83, "lower_mark_eV": -4.9, "upper_mark_eV": -1.2}, "Ge 4s": {"electrons_per_atom": 1.6, "centre_eV": -8.86, "lower_mark_eV": -10.6, "upper_mark_eV": -3.4}, "Ge 4p": {"electrons_per_atom": 3.3, "centre_eV": -3.2, "lower_mark_eV": -5.6, "upper_mark_eV": -0.7}}, "states_at_the_fermi_level_per_eV_per_atom": 0.21, "mean_states_per_eV_per_atom_in_ranges_from_the_fermi_level": {"−1.5 to 0 eV": 0.53, "−0.3 to 0 eV": 0.25, "0 to 0.3 eV": 0.22, "0 to 1.5 eV": 0.37}, "shares_at_the_fermi_level_percent": {"Ge 4p": 56, "Rh 4d": 27, "Ge 4s": 3, "the rest": 13}, "states_at_the_fermi_level_per_eV_per_atom_of_its_element": {"Rh 4d": 0.18, "Ge 4s": 0.019, "Ge 4p": 0.36}}, "structure": {"cell": {"a": 4.077, "c": 12.249}, "sites": [["Mg", "4e", 0, 0, 0.1491], ["Rh", "4c", 0, 0.5, 0], ["Ge", "4e", 0, 0, 0.3765]], "relaxed_in": "r²SCAN", "starting_structure": "a calculated one from the Alexandria database"}, "ground_state": {"method": "r²SCAN", "program": "our DFT code", "energy_above_hull_meV_per_atom": 37, "magnetic_order": "none"}, "notes_on_the_results": {"notes": ["Within 1.5 eV of the Fermi level the density of states, per eV and atom and averaged over about 0.1 eV, is highest (0.83) at −1.25 eV. Within 1.5 eV of the Fermi level it is lowest (0.21) at +0.10 eV.", "The remaining notes are on the crystal's structure and ground state.", "The crystal lies 37 meV per atom above another structure of this formula, one from Alexandria in space group Pnma."]}, "run_times": {"this_property": ["Our DFT code, r²SCAN single point with density of states (6 atoms, 9×9×9 k-mesh, 17×17×17 k-mesh for the density of states): 15 s on 16 vCPUs (Intel Xeon)."]}}